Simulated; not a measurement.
{"property": "how strain changes a point defect's energies", "host": "fcc Al", "formula": "Al", "defect": "Pd on a site of Al", "symbol": "Pd_Al", "method": "Plane-wave PAW DFT, in a supercell of 108 sites with 8×8×8 k-points, Methfessel–Paxton smearing of 0.2 eV and the defect's own symmetry, at 0 K and without vibrations, dispersion or spin–orbit coupling. It started on that site and was rattled and relaxed, and no other site was searched. PBEsol relaxed the atoms to 0.005 eV/Å without strain, and to 0.01 at each strain of the series. r²SCAN and RPBE each moved the atoms again, without strain. Each method has its own lattice and elastic constants, and its cutoff's middle is 390 eV in PBEsol, 450 eV in r²SCAN and 390 eV in RPBE. Each relaxed cell was searched for lower electronic states of that symmetry. A strained one starts from the unstrained structure and magnetic order, so another form may come lower under strain. Dipoles come from the stress less the perfect supercell's, averaged over the defect's own symmetry.", "known_error": "On about 4×4×4 k-points the main method (PBEsol, or RPBE in Fe, Co and Ni) missed 63 measured volumes of solutes and vacancies in elemental metals by just over 25% of their mean size on average, with every clear sign right, which narrowly fails a mark that was set beforehand. It was worst in iron and for both vacancies that were checked, whose contractions came out about twice the measured ones. No compound was checked. The series' departures from straight lines depend on the k-mesh, and are unsure.", "definitions": "Strain and stress are positive in tension. The conventional cell's a lies along x and its b in the plane of x and y, and tensors are listed as xx, yy, zz, yz, xz and xy. The elastic dipole is minus the formation energy's slope in the strain, with the atoms' chemical potentials fixed. The relaxation volume is that energy's slope in the pressure, where 1 Å³ is 6.24 meV/GPa. It's the crystal's change of volume at a fixed number of sites. An atom's listed neighbours are only its nearest, and may leave out bonds that are over about a tenth longer. Under biaxial strain the crystal is a film on the named plane with a free face, and under uniaxial stress a bar along the named direction with free sides, both by linear elasticity.", "notes": [], "host_crystal": {"space_group": "Fm-3m", "a_b_c_Å": {"PBEsol": [4.015, 4.015, 4.015], "r²SCAN": [3.994, 3.994, 3.994], "RPBE": [4.065, 4.065, 4.065]}, "volume_per_atom_Å3": {"PBEsol": 16.18, "r²SCAN": 15.93, "RPBE": 16.8}, "bulk_modulus_GPa": {"PBEsol": 82, "r²SCAN": 92, "RPBE": 76}, "elastic_constants_in_PBEsol_GPa": {"C11": 118, "C12": 64, "C44": 36}}, "structure_in_PBEsol": {"point_group_within_0.04_Å": "m-3m", "in_words": "One Pd has 12 Al at 2.80 Å, and lies on a site of Al, which in the perfect crystal has 12 neighbours at a mean 2.84 Å.", "nearest_atoms_Å": ["Pd 0.00 0.00 0.00", "Al 1.98 1.98 0.00", "Al 1.98 0.00 1.98", "Al 1.98 0.00 -1.98", "Al -1.98 1.98 0.00", "Al -1.98 -1.98 0.00", "Al 0.00 -1.98 -1.98", "Al -1.98 0.00 1.98", "Al 0.00 1.98 1.98", "Al 0.00 -1.98 1.98", "Al 1.98 -1.98 0.00", "Al -1.98 0.00 -1.98", "Al 0.00 1.98 -1.98"]}, "Bader_charges_and_volumes_in_PBEsol": "Pd -1.75 e and 23.5 Å³", "elastic_dipole_eV": {"PBEsol": [-3.0, -3.0, -3.0, 0.0, 0.0, 0.0], "r²SCAN": [-2.2, -2.2, -2.2, 0.0, 0.0, 0.0], "RPBE": [-2.4, -2.4, -2.4, 0.0, 0.0, 0.0]}, "relaxation_volume_Å3": {"PBEsol": -5.8, "r²SCAN": -3.9, "RPBE": -5.2}, "slopes_of_the_formation_energy": {"meV_per_%_of_biaxial_strain": {"(1 1 1)": {"PBEsol": 33, "r²SCAN": 26, "RPBE": 26}}, "meV_per_%_of_strain_under_uniaxial_stress": {"[1 0 0]": {"PBEsol": 9, "r²SCAN": 8, "RPBE": 7}}}, "agreement_of_the_methods": "Each of the defect's volumes and slopes has 3 methods. Of the 3 that aren't close to zero, they agree on every sign, and their range is a median 21% of the largest size.", "series_in_PBEsol": {"hydrostatic_pressure": {"volume_change_%": [-1.5, 0.0, 1.5], "pressure_GPa": [1.28, 0.0, -1.19], "defect": {"change_in_formation_energy_meV": [-44, 0, 45], "mean_distance_from_Pd_to_its_12_nearest_Al_Å": [2.787, 2.801, 2.813]}}, "biaxial_strain_on_(1 1 1)": {"strain_%": [-2.0, -1.0, 0.0, 1.0, 2.0], "stress_GPa": [-3.16, -1.48, 0.0, 1.28, 2.36], "volume_change_per_unit_strain": 1.12, "defect": {"change_in_formation_energy_meV": [-43, -27, 0, 41, 76], "mean_distance_from_Pd_to_its_12_nearest_Al_Å": [2.784, 2.793, 2.801, 2.81, 2.819]}}, "uniaxial_stress_along_[1 0 0]": {"strain_%": [-1.0, 0.0, 1.0], "stress_GPa": [-0.74, 0.0, 0.73], "volume_change_per_unit_strain": 0.3, "defect": {"change_in_formation_energy_meV": [-2, 0, 16], "mean_distance_from_Pd_to_its_12_nearest_Al_Å": [2.799, 2.801, 2.803]}}}, "run_times": ["PBEsol relaxation, in the DFT code (108 atoms): 40 s on 16 vCPUs (Intel Xeon).", "PBEsol relaxation and search for lower states of the perfect supercell, in the DFT code (108 atoms): 41 s on 16 vCPUs (AMD EPYC).", "PBEsol relaxation and search for lower states, in the DFT code (108 atoms): 433 s on 16 vCPUs (Intel Xeon).", "PBEsol relaxations and searches for lower states under strain of the perfect supercell, in the DFT code, 3 runs (108 atoms): 75 to 304 s each on 16 vCPUs (AMD EPYC).", "PBEsol relaxations and searches for lower states under strain, in the DFT code, 3 runs (108 atoms): 344 to 855 s each on 16 vCPUs (AMD EPYC).", "r²SCAN relaxation and search for lower states of the perfect supercell, in the DFT code (108 atoms): 57 s on 16 vCPUs (AMD EPYC).", "r²SCAN relaxation and search for lower states, in the DFT code (108 atoms): 158 s on 16 vCPUs (AMD EPYC).", "RPBE relaxation and search for lower states of the perfect supercell, in the DFT code (108 atoms): 39 s on 16 vCPUs (AMD EPYC).", "RPBE relaxation and search for lower states, in the DFT code (108 atoms): 427 s on 16 vCPUs (Intel Xeon)."]}